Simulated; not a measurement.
{"formula": "C5H4MgN2O5", "space_group": "P2_1", "property": "electronic permittivity and Born charges", "method": {"name": "HSE06 perturbation theory, with the ions held, on the structure from r²SCAN+rVV10", "program": "dft", "known_error": "In our tests of HSE06 on 19 crystals without moments, the electronic permittivity was typically 2% from the measured one, and at worst 35% too low, but no tested crystal was molecular or hydrogen-bonded."}, "notes": ["The indices and the reflectance, at normal incidence, hold well below the gap and above the vibrations, and the polarisability is by Clausius and Mossotti's relation. A single permittivity is a mean over directions, and the single index and the reflectance follow from the mean electronic permittivity. The principal indices are listed lowest first, and the birefringence is their spread.", "Tensors have x along a and y in the plane of a and b, and a Born tensor is that of the atom at its site's listed position, with a row for each direction of the field. An element's sites are numbered in the structure's order.", "The structure's stability wasn't tested in HSE06.", "The remaining notes are on the crystal's structure and ground state.", "The gap in r²SCAN+rVV10 is typically 20 to 30% too narrow, by our tests."], "values": {"electronic_permittivity": 2.64, "refractive_index": 1.62, "principal_refractive_indices": [1.487, 1.64, 1.736], "birefringence": 0.249, "reflectance_below_the_gap": 0.057, "electronic_polarisability_Å3_per_formula_unit": 14.0, "electronic_permittivity_tensor": [[2.99, 0, -0.09], [0, 2.21, 0], [-0.09, 0, 2.72]], "born_charges_e": [{"site": "Mg", "mean": 2.27, "tensor": [[2.14, 0.08, -0.26], [0.15, 2.28, -0.1], [-0.04, 0.3, 2.4]]}, {"site": "C1", "mean": 1.95, "tensor": [[2.94, 0.04, 0.26], [-0.22, 1.1, 1.1], [-0.2, 0.97, 1.81]]}, {"site": "C2", "mean": 2.09, "tensor": [[2.41, -0.91, -0.71], [-0.98, 1.2, -0.56], [-0.57, -0.32, 2.67]]}, {"site": "C3", "mean": -0.14, "tensor": [[-0.92, -0.02, -0.17], [-0.1, 0.04, -0.14], [0.13, -0.03, 0.46]]}, {"site": "C4", "mean": -0.05, "tensor": [[0.67, -0.03, 0.3], [0.11, -0.07, 0.34], [0.01, 0.34, -0.75]]}, {"site": "C5", "mean": 0.19, "tensor": [[0.32, 0.09, -0.13], [0.04, 0.1, -0.05], [-0.03, 0.04, 0.16]]}, {"site": "O1", "mean": -1.38, "tensor": [[-1.64, -0.7, -0.19], [-0.75, -1.22, -0.38], [-0.23, -0.24, -1.28]]}, {"site": "O2", "mean": -1.37, "tensor": [[-1.54, 0.27, 0.43], [0.36, -1.1, -0.69], [0.4, -0.58, -1.47]]}, {"site": "O3", "mean": -1.67, "tensor": [[-2.15, 0.28, 1.0], [0.21, -1.11, -0.13], [0.95, -0.31, -1.76]]}, {"site": "O4", "mean": -1.58, "tensor": [[-1.9, -0.17, -0.54], [-0.16, -1.31, -0.5], [-0.44, -0.28, -1.53]]}, {"site": "O5", "mean": -1.15, "tensor": [[-1.15, -0.2, -0.12], [-0.16, -1.1, 0.07], [0.05, 0.24, -1.22]]}, {"site": "N1", "mean": -0.7, "tensor": [[-0.63, -0.21, 0.36], [-0.02, -0.5, 0.23], [-0.11, 0.12, -0.96]]}, {"site": "N2", "mean": -0.57, "tensor": [[-1.35, -0.03, 0.07], [-0.2, -0.18, -0.02], [0.36, -0.16, -0.17]]}, {"site": "H1", "mean": 0.18, "tensor": [[0.18, 0.02, -0.02], [0.01, 0.21, -0.03], [0.01, -0.07, 0.16]]}, {"site": "H2", "mean": 0.68, "tensor": [[0.88, 0.48, -0.19], [0.36, 0.64, -0.06], [-0.33, -0.11, 0.52]]}, {"site": "H3", "mean": 0.59, "tensor": [[0.46, -0.23, 0.17], [-0.1, 0.65, -0.22], [0.14, -0.44, 0.66]]}, {"site": "H4", "mean": 0.65, "tensor": [[1.27, -0.1, -0.26], [-0.02, 0.37, -0.02], [-0.11, -0.07, 0.3]]}]}, "structure": {"cell": {"a": 7.001, "b": 7.41, "c": 7.285, "beta": 118.68}, "sites": [["Mg", "2a", 0.21, 0.0005, 0.3425], ["C", "2a", 0.0596, 0.6748, 0.058], ["C", "2a", 0.1274, 0.2858, 0.6001], ["C", "2a", 0.1581, 0.1817, 0.9588], ["C", "2a", 0.2343, 0.2272, 0.8213], ["C", "2a", 0.5046, 0.1403, 0.1237], ["O", "2a", 0.0423, 0.8784, 0.4714], ["O", "2a", 0.0755, 0.5901, 0.9172], ["O", "2a", 0.2218, 0.2389, 0.4959], ["O", "2a", 0.2211, 0.7524, 0.2102], ["O", "2a", 0.4805, 0.4618, 0.4262], ["N", "2a", 0.3282, 0.1251, 0.1444], ["N", "2a", 0.454, 0.1976, 0.9305], ["H", "2a", 0.3299, 0.6165, 0.7572], ["H", "2a", 0.3782, 0.3796, 0.4396], ["H", "2a", 0.3976, 0.5701, 0.3582], ["H", "2a", 0.4363, 0.7191, 0.1228]], "relaxed_in": "r²SCAN+rVV10", "starting_structure": "a measured one from the Crystallography Open Database"}, "ground_state": {"method": "r²SCAN+rVV10", "program": "dft", "energy_above_hull_meV_per_atom": 123, "magnetic_order": "none"}, "notes_on_the_results": {"notes": ["Light that passes straight through the layers has indices of 1.487 and 1.687, which differ by 0.200."]}, "run_times": {"this_property": ["HSE06 single point (34 atoms, 8 k-points): 19 s on 16 vCPUs (Intel Xeon).", "HSE06 DFPT permittivity and Born charges with their ground state (34 atoms, 8 k-points, further k-points of its own for the field's response): 83 s on 16 vCPUs (AMD EPYC).", "Together these used 27 vCPU-minutes."]}}